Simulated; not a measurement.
{"formula": "HfTe2", "space_group": "P-3m1", "property": "thermal expansion", "method": {"name": "the quasi-harmonic approximation to first order (Grüneisen's relation), by finite displacements in r²SCAN+rVV10", "program": "The DFT code for the forces and stresses, with our own scripts for the phonons and their sums", "known_error": "In our test of r²SCAN+rVV10 on four simple layered crystals, none of them a halide, a metal or a magnet, the mean coefficient was up to 15% from the measured one, and an axis's up to a third."}, "notes": ["The phonons are frozen waves at the 13 distinct wavevectors of a superlattice 15.9 Å across, in supercells of up to 12 atoms, with the crystal pulled and pushed by up to 0.8%. The modes that bend and part the layers lie in a small part of the zone, so our own scripts interpolate the force constants to a dense mesh, leaving out the long-range field of any polar mode.", "The modes and the stiffness are kept as at 0 K, so above 300 K a real crystal's coefficient usually rises further than these do.", "The full quasi-harmonic approximation, which lets the crystal soften as it swells, is no surer than the first order. Here the full approximation takes each frequency as a straight line in the strain. In our test on seven cubic crystals, a fifth to a third of its rise over the first-order value came from that simplification.", "The listed modes are at the volume of 0 K, and their Grüneisen parameters are for pressure from all sides. A single mode's is less sure than a group's, above all at a low frequency.", "In a metal the axes are much less sure than their mean.", "Left out are defects, melting and other changes of phase, and any anharmonicity beyond the modes' shift with strain.", "A mean coefficient is over the directions, and at one temperature unless a range is named. The bulk moduli are Reuss's bound. Those at 0 and 300 K are the static lattice's at those temperatures' volumes, so they have only the softening that comes from swelling. The modes are grouped by frequency, and their Grüneisen parameters are weighted by heat capacity. Those, the thermal pressures and any compliances are at the volume of 0 K with zero-point motion, and the mean coefficient is the thermal pressure over three times the modulus there.", "Wavevectors q are in the reciprocal axes of the conventional cell.", "The values leave out spin–orbit coupling."], "caution": "Some of these results are doubtful; see the notes after them.", "values": {"mean_linear_expansion_at_300_K_1e-6_per_K": 14.4, "expansion_by_axis_at_300_K_1e-6_per_K": {"a": 13.3, "b": 13.3, "c": 16.7}, "thermal_pressure_by_axis_at_300_K_MPa_per_K": {"a": 1.4, "b": 1.4, "c": 0.8}, "compliances_at_0_K_per_TPa": {"S11 + S12": 11.0, "S13": -3.21, "S33": 32.4}, "mean_linear_expansion_by_temperature_1e-6_per_K": {"100 K": 12.7, "200 K": 14.2, "300 K": 14.4, "400 K": 14.4, "500 K": 14.4, "700 K": 14.2, "1000 K": 13.8, "1300 K": null}, "mean_linear_expansion_from_300_to_1000_K_1e-6_per_K": 14.2, "fully_quasi_harmonic_expansion_at_300_K_1e-6_per_K": 16.0, "electrons_part_of_expansion_1e-6_per_K": -0.4, "mean_gruneisen_parameter_at_300_K": 0.8, "mean_frequency_by_third_of_the_modes_cm-1": {"lowest": 59, "middle": 113, "highest": 152}, "gruneisen_parameter_by_third_of_the_modes": {"lowest": 1.2, "middle": 0.7, "highest": 0.6}, "part_of_mean_expansion_by_third_of_the_modes_1e-6_per_K": {"lowest": 7.3, "middle": 4.2, "highest": 3.4}, "thermal_pressure_at_300_K_MPa_per_K": 1.0, "zero_point_swelling_percent_of_volume": 0.29, "volume_at_300_K_Å3_per_atom": 31.28, "density_at_300_K_g_per_cm3": 7.67, "static_bulk_modulus_GPa": 25, "bulk_modulus_at_0_K_GPa": 24, "bulk_modulus_at_300_K_GPa": 22, "heat_capacity_at_constant_pressure_at_300_K_J_per_K_mol_atoms": 24.7, "specific_heat_at_300_K_J_per_g_K": 0.171, "electrons_part_of_heat_capacity_J_per_K_mol_atoms": 0.1, "calculated_wavevectors": [{"at": "Γ", "modes_as_cm-1_and_gruneisen_parameter": [[99, 1.2], [99, 1.2], [107, 0.5], [107, 0.5], [148, 0.8], [181, 0.54]]}, {"at": "q = (0, 0, 1/4)", "modes_as_cm-1_and_gruneisen_parameter": [[15, 5.2], [15, 5.2], [24, 6.1], [99, 1.2], [99, 1.2], [106, 0.4], [106, 0.4], [145, 0.6], [185, 0.51]]}, {"at": "A", "modes_as_cm-1_and_gruneisen_parameter": [[21, 5.4], [21, 5.4], [35, 6.4], [100, 1.2], [100, 1.2], [105, 0.3], [105, 0.3], [142, 0.3], [188, 0.55]]}, {"at": "q = (1/4, 0, 0)", "modes_as_cm-1_and_gruneisen_parameter": [[37, 2.4], [44, 0.8], [68, 0.6], [99, 1.1], [108, 0.5], [121, 0.5], [136, 0.4], [155, 0.6], [168, 0.5]]}, {"at": "q = (1/4, 0, 1/4)", "modes_as_cm-1_and_gruneisen_parameter": [[40, 2.7], [46, 1.3], [68, 0.6], [99, 1.0], [107, 0.5], [122, 0.6], [134, 0.3], [153, 0.5], [172, 0.54]]}, {"at": "q = (1/4, 0, 1/2)", "modes_as_cm-1_and_gruneisen_parameter": [[38, 2.9], [45, 1.1], [64, 0.1], [99, 1.0], [109, 0.6], [123, 0.7], [135, 0.4], [153, 0.5], [170, 0.57]]}, {"at": "q = (0, 1/4, 1/4)", "modes_as_cm-1_and_gruneisen_parameter": [[35, 2.2], [43, 0.5], [65, 0.2], [99, 1.1], [110, 0.7], [122, 0.6], [137, 0.5], [157, 0.6], [166, 0.5]]}, {"at": "M", "modes_as_cm-1_and_gruneisen_parameter": [[61, 1.7], [62, 1.4], [85, 0.9], [86, 0.7], [108, 0.4], [127, 0.8], [141, 0.8], [142, 0.4], [172, 0.48]]}, {"at": "q = (1/2, 0, 1/4)", "modes_as_cm-1_and_gruneisen_parameter": [[60, 1.5], [62, 1.2], [84, 0.8], [85, 0.6], [109, 0.5], [127, 0.7], [141, 0.8], [143, 0.5], [171, 0.46]]}, {"at": "L", "modes_as_cm-1_and_gruneisen_parameter": [[57, 1.1], [61, 1.0], [84, 0.7], [85, 0.6], [110, 0.6], [126, 0.7], [141, 0.8], [144, 0.6], [169, 0.4]]}, {"at": "q = (1/4, 1/4, 0)", "modes_as_cm-1_and_gruneisen_parameter": [[56, 1.6], [69, 0.4], [84, 0.4], [117, 0.8], [117, 0.8], [137, 0.4], [137, 0.8], [151, 0.6], [163, 0.6]]}, {"at": "q = (1/4, 1/4, 1/4)", "modes_as_cm-1_and_gruneisen_parameter": [[55, 1.6], [70, 0.5], [84, 0.5], [115, 0.7], [118, 0.8], [137, 0.5], [138, 0.8], [152, 0.7], [162, 0.5]]}, {"at": "q = (1/4, 1/4, 1/2)", "modes_as_cm-1_and_gruneisen_parameter": [[55, 1.5], [72, 0.7], [83, 0.3], [114, 0.6], [117, 0.8], [137, 0.4], [137, 0.8], [153, 0.7], [161, 0.5]]}]}, "structure": {"cell": {"a": 3.977, "c": 6.758}, "sites": [["Hf", "1a", 0, 0, 0], ["Te", "2d", "1/3", "2/3", 0.2579]], "relaxed_in": "r²SCAN+rVV10", "starting_structure": "a calculated one from the Materials Project"}, "ground_state": {"method": "r²SCAN+rVV10", "program": "dft", "energy_above_hull_meV_per_atom": 0, "magnetic_order": "none"}, "notes_on_the_results": {"notes": ["As a check, a set that samples the zone more coarsely (the 6 distinct wavevectors of a superlattice 11.9 Å across, in supercells of up to 18 atoms) gives a mean coefficient of 14.9 × 10⁻⁶/K and a mean Grüneisen parameter of 0.82, both at 300 K. Along an axis the two sets' coefficients differ by up to 0.5 × 10⁻⁶/K.", "By 1300 K its length along an axis has changed by over 1.7%, beyond which this first-order theory isn't trusted. At face value, and if the crystal stays solid, its mean coefficient is 13.4 × 10⁻⁶/K at 1300 K, which isn't counted as a result.", "In the coarser set of wavevectors, the Grüneisen parameters of the groups of modes differ by up to 0.05, and their mean frequencies by up to 1%.", "Modes with a negative Grüneisen parameter cancel under 1% of what the rest adds to the mean coefficient. In the coarser set that share is 0%.", "In DFT the crystal has no imaginary mode at the wavevectors that were calculated for these numbers, at the volume that it has at rest. The electrons are smeared by 0.25 eV, which can hide an instability that comes from states near the Fermi level. The crystal is stable throughout the zone in the learned potentials PET-OMAD, PET-MAD and PET-OMat, on structures that the potentials relaxed and DFT didn't.", "A separate calculation of its harmonic spectrum, by frozen waves, found no imaginary mode at its own wavevectors.", "The remaining notes are on the crystal's structure and ground state.", "Spin–orbit coupling takes the ground state's density of states at the Fermi level from 0.12 to 0.21 per eV per atom."]}, "run_times": {"this_property": ["The learned potential PET-OMAD, relaxation, and quasi-harmonic phonons in supercells (3-atom unit cell): 49 s on 4 vCPUs (AMD EPYC).", "The learned potential PET-MAD, relaxation, and quasi-harmonic phonons in supercells (3-atom unit cell): 55 s on 4 vCPUs (AMD EPYC).", "The learned potential PET-OMat, relaxation, and quasi-harmonic phonons in supercells (3-atom unit cell): 49 s on 4 vCPUs (AMD EPYC).", "r²SCAN+rVV10 single point, 52 runs: from 14 s (3 atoms, 360 k-points) to 39 s (6 atoms, 160 k-points, 525 eV cutoff) on 4 vCPUs (AMD EPYC), summing to 22 min.", "r²SCAN+rVV10 single point, 180 runs: from 10 s (9 atoms, 120 k-points) to 42 s (12 atoms, 80 k-points) on 16 vCPUs, summing to 56 min.", "Together these used 17 vCPU-hours."]}}